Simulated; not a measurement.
{"formula": "Cs2CaCe2S6", "space_group": "C2/m", "property": "relaxed structure and formation energy", "method": {"name": "r²SCAN+rVV10", "program": "dft", "known_error": "On compounds with a large volume per atom in our tests, it missed measured formation enthalpies by 0.06 eV per atom and volumes by 1.7% on average. Its competing phases and elements may have used any of our builds. Put on one zero, their energies agreed within 0.13 meV per atom in nine of ten, but about one magnetic run in fifty ended in another state."}, "notes": ["A learned potential took the relaxation's first steps, and DFT finished it. No distortion of lower symmetry was looked for, except any that an order of spins or orbitals brings, so the crystal may be unstable against one.", "The hull is built from a list of measured and predicted phases of these elements, in the same method. Most of those were relaxed by a learned potential and then loosely by DFT, which in a few left the potential's cell as it was.", "A label such as S1 counts that element's sites, in the structure's order.", "The formation energy is relative to bcc Cs, fcc Ca, fcc Ce and orthorhombic S₈.", "Our list of phases has no other structure of this formula, so none was compared.", "r²SCAN leaves the 4f electron of trivalent Ce at the Fermi level, which can make an insulator a metal. A partly filled 4f shell has several states in r²SCAN, and a calculation can end in one that is up to 0.1 eV per atom above the lowest.", "The gap in r²SCAN+rVV10 is typically 20 to 30% too narrow, by our tests."], "caution": "Some of these results are doubtful; see the notes after them.", "values": {"formation_energy_eV_per_atom": -2.002, "energy_above_hull_meV_per_atom": 32, "cohesive_energy_eV_per_atom": 4.81, "band_gap_eV": 1.51, "gap_is_direct": false, "least_direct_gap_eV": 1.54, "density_g_per_cm3": 3.66, "volume_Å3_per_atom": 32.13, "magnetic_order": "none", "dimensions_of_bonding": 3, "is_polar": false, "nearest_neighbours_Å": {"Ce–S": 2.73, "Ca–S": 2.84, "Cs–S": 3.5}, "neighbours": {"Cs": "6 S (2 at 3.50, 2 at 3.51 and 2 at 3.54 Å)", "Ca": "6 S (2 at 2.84 and 4 at 2.86 Å) [CaS₆ octahedron, angles 83 to 97°]", "Ce": "6 S at 2.73 Å [CeS₆ octahedron, angles 83 to 95°]", "S1": "2 Ce at 2.73 Å, 1 Ca at 2.84 Å and 2 Cs at 3.54 Å", "S2": "2 Ce at 2.73 Å, 1 Ca at 2.86 Å and 2 Cs at 3.50 and 3.51 Å"}, "shortest_distances_of_other_pairs_Å": {"Cs–Cs": 3.99}, "lowest_mixture_of_other_formulas": [{"formula": "Cs3CaCe2S6", "space_group": "C2/m", "share_of_atoms": 0.632, "formation_energy_eV_per_atom": -2.051, "structure_is_from": "Alexandria"}, {"formula": "CsCe2S6", "space_group": "Amm2", "share_of_atoms": 0.215, "formation_energy_eV_per_atom": -1.72, "structure_is_by_analogy": true}, {"formula": "CaS", "space_group": "Fm-3m", "share_of_atoms": 0.077, "formation_energy_eV_per_atom": -2.485, "structure_is_from": "the Materials Project"}, {"formula": "Ce3S5", "space_group": "Pnma", "share_of_atoms": 0.077, "formation_energy_eV_per_atom": -2.321, "structure_is_by_analogy": true}], "energy_above_that_mixture_meV_per_atom": 32}, "structure": {"cell": {"a": 7.083, "b": 12.307, "c": 8.414, "beta": 105.46}, "sites": [["Cs", "4g", 0, 0.1623, 0], ["Ca", "2c", 0, 0, 0.5], ["Ce", "4h", 0, 0.3342, 0.5], ["S", "4i", 0.2887, 0, 0.3211], ["S", "8j", 0.2291, 0.1745, 0.6782]], "relaxed_in": "r²SCAN+rVV10", "before_relaxation": {"source": "a calculated one from the Alexandria database", "space_group": "C2/m", "cell": {"a": 7.151, "b": 12.458, "c": 8.482, "beta": 105.56}, "sites": [["Cs", "4g", 0, 0.1625, 0], ["Ca", "2c", 0, 0, 0.5], ["Ce", "4h", 0, 0.3344, 0.5], ["S", "4i", 0.2893, 0, 0.3238], ["S", "8j", 0.2286, 0.1753, 0.6758]]}}, "notes_on_the_results": {"notes": ["Through its 6 S, Ca shares edges with 6 Ce. Through its 6 S, Ce shares edges with 3 Ca and 3 Ce. That count leaves out Cs.", "The relaxed crystal is itself among the listed phases, one from Alexandria.", "No moments survive from a start with parallel spins.", "The band gap is indirect, from the zone-boundary point k = (0.5, 0.5, 0) to the zone-boundary point k = (0, 0, 0.5). The least direct gap lies at the zone-boundary point k = (0.5, 0.5, 0). Here k is in the reciprocal axes of the conventional cell.", "Its Ce comes out tetravalent, with no moment, which is doubtful in a compound without N, O, F or Cl: in our tests Ce was trivalent in all 30 such compounds that had a gap and a measured structure, though most of their formulas ask for that. So the real crystal, if it exists, may have moments on Ce, and then a narrower gap or none, whatever the method's usual error."]}, "run_times": {"relaxation_and_ground_state": ["The learned potential PET-MAD, first guess at the structure, which DFT may not use (11 atoms): 11 s on 4 vCPUs (AMD EPYC).", "r²SCAN+rVV10 single point (11 atoms, 30 k-points, spin-polarised): 16 s on 4 vCPUs (Intel Xeon).", "r²SCAN+rVV10 single point (11 atoms, 108 k-points): 7 s on 16 vCPUs (AMD EPYC).", "r²SCAN+rVV10 relaxation (11 atoms, 30 k-points, 4 steps): 7 s on 16 vCPUs (AMD EPYC).", "r²SCAN+rVV10 single point with band energies, 2 runs (11 atoms, 30 k-points): 7 s (bands at 39 k-points) and 8 s (bands at 77 k-points) on 16 vCPUs (AMD EPYC).", "Together these used 9.5 vCPU-minutes."]}}